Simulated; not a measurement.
{"formula": "Rb2O", "space_group": "Fm-3m", "property": "relaxed structure and ground state", "method": {"name": "optB88-vdW", "program": "VASP 6.6.1", "in_general": "The crystal is relaxed with density functional theory in VASP, a plane-wave PAW code, using optB88-vdW, a nonlocal van der Waals functional, with spin. DFT starts from a learned potential's guess (PET-MAD or PET-OMat) where that lies near the starting structure, and from the starting structure too where the guess goes far. A few collinear magnetic orders are tried wherever a moment survives, and the relaxation keeps the starting symmetry unless such an order lowers it. All this is at 0 K, for perfectly ordered crystals, without zero-point energy, spin–orbit coupling or a Hubbard U. VASP gives the energies, forces and stresses, and our own optimiser moves the atoms and the cell, with the stress corrected for the finite cutoff."}, "values": {"volume_Å3_per_atom": 25.66, "density_g_per_cm3": 4.03, "formation_energy_eV_per_atom": -1.169, "band_gap_eV": 1.36, "least_direct_gap_eV": 2.01, "magnetic_order": "none"}, "structure": {"cell": {"a": 6.753}, "sites": [["Rb", "8c", 0.25, 0.25, 0.25], ["O", "4a", 0, 0, 0]], "relaxed_in": "optB88-vdW", "starting_structure": "a measured one from the Crystallography Open Database", "before_relaxation": {"space_group": "Fm-3m", "cell": {"a": 6.74}, "sites": [["Rb", "8c", 0.25, 0.25, 0.25], ["O", "4a", 0, 0, 0]]}}, "measured": ["Measured at an unlisted temperature: a = 6.740 Å (Wyckoff, Crystal Structures, volume 1, 1963; COD 9009067). The relaxed volume is 0.6% larger."], "notes_on_the_results": {"notes": ["Relaxed Rb₂O: space group Fm-3m, 3 atoms in the primitive cell, 25.66 Å³ per atom, 4.03 g/cm³", "Neighbours: Rb has 4 O at 2.92 Å [RbO₄ tetrahedron]. O has 8 Rb at 2.92 Å [ORb₈ cube]. The shortest Rb–Rb distance is 3.38 Å.", "Formation energy: −1.169 eV per atom, from bcc Rb (space group Im-3m) and O₂ molecules.", "Magnetism: no moments survive from a start with parallel spins.", "Band gap (optB88-vdW): 1.36 eV, indirect, from X to Γ. The least direct gap is 2.01 eV, at Γ."]}, "run_times": {"this_calculation": ["VASP, optB88-vdW single point, 2 runs (3 atoms): 14 s (7×7×7 k-mesh) and 15 s (4×4×4 k-mesh, spin-polarised, light settings) on 16 vCPUs (AMD EPYC).", "The learned potential PET-OMat, finite-difference Hessian to precondition DFT's relaxation (3 atoms): 8 s on 4 vCPUs (Intel Xeon).", "VASP, optB88-vdW relaxation (3 atoms, 4×4×4 k-mesh, 3 steps): 36 s on 16 vCPUs (AMD EPYC).", "VASP, optB88-vdW single point with band energies (3 atoms, 5×5×5 k-mesh, bands at 59 k-points): 25 s on 16 vCPUs (AMD EPYC).", "Together these used 25 vCPU-minutes."]}}